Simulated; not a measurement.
{"formula": "HfTa2Si2", "space_group": "P4/mbm", "property": "relaxed structure and formation energy", "method": {"name": "r²SCAN", "program": "dft", "known_error": "On alloys and other crystals with few anions or none in our tests, it missed measured formation enthalpies by 0.05 eV per atom and volumes by 1.5% on average. Its competing phases and elements may have used any of our builds. Put on one zero, their energies agreed within 0.13 meV per atom in nine of ten, but about one magnetic run in fifty ended in another state."}, "notes": ["A learned potential took the relaxation's first steps, and DFT finished it. No distortion of lower symmetry was looked for, except any that an order of spins or orbitals brings, so the crystal may be unstable against one.", "The values with spin–orbit coupling rest on a further run, with no atom moved. All the others leave it out.", "The hull is built from a list of measured and predicted phases of these elements, in the same method. Most of those were relaxed by a learned potential and then loosely by DFT, which in a few left the potential's cell as it was.", "In our tests the cohesive energies of 22 transition metals missed by 0.4 eV per atom on average, and a compound carries its elements' errors in proportion.", "The states at the Fermi level are averaged over about 0.1 eV.", "The formation energy is relative to hcp Hf, bcc Ta and diamond Si.", "Our list of phases has no other structure of this formula, so none was compared."], "values": {"formation_energy_eV_per_atom": -0.699, "energy_above_hull_meV_per_atom": 65, "cohesive_energy_eV_per_atom": 7.02, "band_gap_eV": 0.0, "states_at_fermi_level_per_eV_per_atom": 0.21, "unenhanced_sommerfeld_coefficient_mJ_per_K2_per_mol_of_atoms": 0.5, "density_g_per_cm3": 12.22, "volume_Å3_per_atom": 16.22, "magnetic_order": "none", "formation_energy_with_spin_orbit_eV_per_atom": -0.704, "band_gap_with_spin_orbit_eV": 0.0, "states_at_fermi_level_with_spin_orbit_per_eV_per_atom": 0.21, "dimensions_of_bonding": 3, "is_polar": false, "nearest_neighbours_Å": {"Si–Si": 2.42, "Ta–Si": 2.63, "Hf–Si": 2.7}, "neighbours": {"Hf": "4 Si at 2.70 Å, 8 Ta at 3.07 Å and 2 Hf at 3.49 Å", "Ta": "6 Si (2 at 2.63 and 4 at 2.68 Å), 4 Hf at 3.07 Å and 1 Ta at 3.29 Å", "Si": "1 Si at 2.42 Å, 6 Ta (2 at 2.63 and 4 at 2.68 Å) and 2 Hf at 2.70 Å"}, "lowest_mixture_of_other_formulas": [{"formula": "Ta5Si3", "space_group": "I4/mcm", "share_of_atoms": 0.4, "formation_energy_eV_per_atom": -0.669, "structure_is_from": "the Materials Project"}, {"formula": "Hf2TaSi2", "space_group": "P4/mbm", "share_of_atoms": 0.375, "formation_energy_eV_per_atom": -0.84, "structure_is_from": "Alexandria"}, {"formula": "Hf2Ta3Si4", "space_group": "P2_1/c", "share_of_atoms": 0.225, "formation_energy_eV_per_atom": -0.804, "structure_is_from": "Alexandria"}], "energy_above_that_mixture_meV_per_atom": 65}, "structure": {"cell": {"a": 6.821, "c": 3.485}, "sites": [["Hf", "2a", 0, 0, 0], ["Ta", "4h", 0.1705, 0.6705, 0.5], ["Si", "4g", 0.3747, 0.8747, 0]], "relaxed_in": "r²SCAN", "before_relaxation": {"source": "a calculated one from the Open Quantum Materials Database", "space_group": "P4/mbm", "cell": {"a": 6.859, "c": 3.495}, "sites": [["Hf", "2a", 0, 0, 0], ["Ta", "4h", 0.1702, 0.6702, 0.5], ["Si", "4g", 0.3743, 0.8743, 0]]}}, "notes_on_the_results": {"notes": ["No lower state came from starting with parallel spins.", "Its electrons could fill whole bands, but these overlap the next by at least 0.90 eV."]}, "run_times": {"relaxation_and_ground_state": ["The learned potential PET-MAD, first guess at the structure, which DFT may not use (10 atoms): 11 s on 4 vCPUs (AMD EPYC).", "r²SCAN single point, 5 runs (10 atoms): from 13 s (192 k-points, light settings) to 24 s (192 k-points, spin-polarised, light settings) on 4 vCPUs (Intel Xeon), summing to 1.7 min.", "r²SCAN relaxation (10 atoms, 224 k-points, 5 steps): 31 s on 4 vCPUs (Intel Xeon).", "r²SCAN single point with band energies (10 atoms, 256 k-points, bands at 158 k-points): 15 s on 16 vCPUs (Intel Xeon).", "r²SCAN single point with density of states (10 atoms, 108 k-points, 864-point k-mesh for the density of states): 20 s on 4 vCPUs (Intel Xeon).", "r²SCAN+SOC single point with density of states (10 atoms, 108 k-points, 864-point k-mesh for the density of states): 39 s on 16 vCPUs (Intel Xeon).", "Together these used 25 vCPU-minutes."]}}